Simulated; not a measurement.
{"formula": "La4RhInGe4", "space_group": "C2/m", "property": "relaxed structure and formation energy", "method": {"name": "r²SCAN", "program": "dft", "known_error": "On alloys and other crystals with few anions or none in our tests, it missed measured formation enthalpies by 0.05 eV per atom and volumes by 1.5% on average. Its competing phases and elements may have used any of our builds. Put on one zero, their energies agreed within 0.13 meV per atom in nine of ten, but about one magnetic run in fifty ended in another state."}, "notes": ["A learned potential took the relaxation's first steps, and DFT finished it. No distortion of lower symmetry was looked for, except any that an order of spins or orbitals brings, so the crystal may be unstable against one.", "The hull is built from a list of measured and predicted phases of these elements, in the same method. Most of those were relaxed by a learned potential and then loosely by DFT, which in a few left the potential's cell as it was.", "In our tests the cohesive energies of 22 transition metals missed by 0.4 eV per atom on average, and a compound carries its elements' errors in proportion.", "The states at the Fermi level are averaged over about 0.1 eV.", "A label such as La1 counts that element's sites, in the structure's order.", "The formation energy is relative to double hcp La, fcc Rh, tetragonal In and diamond Ge.", "Our list of phases has no other structure of this formula, so none was compared."], "caution": "Some of these results are doubtful; see the notes after them.", "values": {"formation_energy_eV_per_atom": -0.91, "energy_above_hull_meV_per_atom": 25, "cohesive_energy_eV_per_atom": 4.82, "band_gap_eV": 0.0, "states_at_fermi_level_per_eV_per_atom": 0.53, "unenhanced_sommerfeld_coefficient_mJ_per_K2_per_mol_of_atoms": 1.25, "density_g_per_cm3": 7.11, "volume_Å3_per_atom": 24.86, "magnetic_order": "ferromagnetic", "kind_of_order_is_decided_in_this_method": false, "net_moment_μB_per_formula_unit": 0.3, "dimensions_of_bonding": 3, "is_polar": false, "nearest_neighbours_Å": {"Rh–Ge": 2.55, "Ge–Ge": 2.63, "In–Ge": 3.02, "La–Ge": 3.06}, "neighbours": {"La1": "6 Ge at 3.06 to 3.19 Å, 2 Rh at 3.55 Å and 6 La at 3.77 to 3.95 Å", "La2": "7 Ge at 3.08 to 3.54 Å, 3 Rh (1 at 3.14 and 2 at 3.22 Å), 2 In at 3.59 Å and 4 La at 3.77 to 4.02 Å", "La3": "6 Ge (2 at 3.17, 2 at 3.20 and 2 at 3.32 Å), 1 Rh at 3.39 Å, 2 In at 3.55 Å and 5 La at 3.81 to 3.96 Å", "La4": "6 Ge (2 at 3.14, 2 at 3.28 and 2 at 3.32 Å), 4 In (2 at 3.60 and 2 at 3.61 Å) and 5 La at 3.79 to 4.02 Å", "Rh": "4 Ge (3 at 2.55 and 1 at 2.68 Å), 6 La at 3.14 to 3.55 Å and 2 Rh at 3.21 Å", "In1": "4 Ge (2 at 3.06 and 2 at 3.22 Å) and 8 La (4 at 3.55 and 4 at 3.60 Å)", "In2": "4 Ge (2 at 3.02 and 2 at 3.12 Å) and 8 La (4 at 3.59 and 4 at 3.61 Å)", "Ge1": "1 Ge at 2.70 Å, 2 In at 3.02 and 3.06 Å and 6 La (2 at 3.14, 2 at 3.20 and 2 at 3.24 Å)", "Ge2": "1 Ge at 2.63 Å, 1 Rh at 2.68 Å (Ge–Ge–Rh 124°), 6 La (2 at 3.08, 2 at 3.09 and 2 at 3.28 Å) and 1 In at 3.12 Å", "Ge3": "1 Ge at 2.63 Å, 7 La at 3.17 to 3.32 Å and 1 In at 3.22 Å", "Ge4": "3 Rh at 2.55 Å, 1 Ge at 2.70 Å and 5 La (1 at 3.06, 2 at 3.23 and 2 at 3.32 Å) [1 more La at 3.54 Å]"}, "lowest_mixture_of_other_formulas": [{"formula": "La2RhGe3", "space_group": "P6/mmm", "share_of_atoms": 0.415, "formation_energy_eV_per_atom": -0.969, "structure_is_by_analogy": true}, {"formula": "La3RhIn3Ge2", "space_group": "P-62m", "share_of_atoms": 0.277, "formation_energy_eV_per_atom": -0.853, "structure_is_from": "OQMD"}, {"formula": "La4Ge3", "space_group": "I-43d", "share_of_atoms": 0.269, "formation_energy_eV_per_atom": -0.974, "structure_is_by_analogy": true}, {"formula": "La2InGe2", "space_group": "P4/mbm", "share_of_atoms": 0.038, "formation_energy_eV_per_atom": -0.868, "structure_is_from": "the Materials Project"}], "energy_above_that_mixture_meV_per_atom": 25}, "structure": {"cell": {"a": 21.234, "b": 4.478, "c": 10.824, "beta": 104.93}, "sites": [["La", "4i", 0.2757, 0, 0.1551], ["La", "4i", 0.3685, 0, 0.503], ["La", "4i", 0.3715, 0, 0.8605], ["La", "4i", 0.4603, 0, 0.2299], ["Rh", "4i", 0.2415, 0, 0.601], ["In", "2a", 0, 0, 0], ["In", "2c", 0, 0, 0.5], ["Ge", "4i", 0.0674, 0, 0.286], ["Ge", "4i", 0.1365, 0, 0.6953], ["Ge", "4i", 0.1411, 0, 0.9403], ["Ge", "4i", 0.1989, 0, 0.3582]], "relaxed_in": "r²SCAN", "before_relaxation": {"source": "a guess, made by putting other elements into another crystal's structure, and relaxing or resizing it with learned potentials", "space_group": "C2/m", "cell": {"a": 21.314, "b": 4.468, "c": 10.819, "beta": 104.78}, "sites": [["La", "4i", 0.276, 0, 0.1559], ["La", "4i", 0.3702, 0, 0.5069], ["La", "4i", 0.3722, 0, 0.8624], ["La", "4i", 0.4607, 0, 0.23], ["Rh", "4i", 0.243, 0, 0.6004], ["In", "2a", 0, 0, 0], ["In", "2c", 0, 0, 0.5], ["Ge", "4i", 0.0691, 0, 0.2843], ["Ge", "4i", 0.1384, 0, 0.6953], ["Ge", "4i", 0.1417, 0, 0.9373], ["Ge", "4i", 0.1994, 0, 0.3592]]}}, "notes_on_the_results": {"notes": ["The relaxed crystal is itself among the listed phases, one built by analogy with a form of Tb₄RhInGe₄.", "The magnetic order is undecided, since no order with opposed spins was tried. DFT often gives a metal weak moments that the real one lacks, so this one's may not be real."]}, "run_times": {"relaxation_and_ground_state": ["The learned potential PET-MAD, first guess at the structure, which DFT may not use (20 atoms): 12 s on 4 vCPUs (Intel Xeon).", "r²SCAN single point (20 atoms, 25 k-points, spin-polarised): 55 s on 4 vCPUs (Intel Xeon).", "r²SCAN single point, 5 runs (20 atoms): from 15 s (80 k-points, light settings) to 59 s (192 k-points, spin-polarised) on 16 vCPUs, summing to 2.5 min.", "r²SCAN relaxation, 2 runs (20 atoms, 96 k-points): 35 s (6 steps) and 2.0 min (spin-polarised, 7 steps) on 16 vCPUs (AMD EPYC).", "r²SCAN single point with band energies (20 atoms, 192 k-points, bands at 156 k-points, spin-polarised): 2.5 min on 16 vCPUs (AMD EPYC).", "Together these used 2.1 vCPU-hours."]}}